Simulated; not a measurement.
{"formula": "La2Au2Al", "space_group": "C2/m", "property": "magnetic ground state among collinear orders", "method": {"name": "r²SCAN", "program": "dft", "known_error": "On metals with no moment on V to Ni or in an f shell in our tests, it told rightly whether a magnet has a net moment or is an antiferromagnet in 4 of 7, gave moments to 7 of 18 that have no magnetic order, and made weak magnets' moments several times too large. Its competing phases and elements may have used any of our builds. Put on one zero, their energies agreed within 0.13 meV per atom in nine of ten, but about one magnetic run in fifty ended in another state."}, "notes": ["The moments are spins alone, and a site's is that within a sphere whose radius is about 0.4 of its atom's shortest bond.", "A label such as La1 counts that element's sites, in the structure's order.", "The values with spin–orbit coupling rest on a further run, with no atom moved and the spins started along c. All the others leave it out.", "The polarisation is averaged over about 0.1 eV."], "caution": "Some of these results are doubtful; see the notes after them.", "structure": {"cell": {"a": 11.356, "b": 4.475, "c": 11.335, "beta": 118.71}, "sites": [["La", "4i", 0.0015, 0, 0.3365], ["La", "4i", 0.1889, 0, 0.108], ["Au", "4i", 0.3485, 0, 0.4318], ["Au", "4i", 0.4858, 0, 0.1237], ["Al", "4i", 0.279, 0, 0.6375]], "relaxed_in": "r²SCAN", "starting_structure": "a calculated one from the Alexandria database"}, "values": {"magnetic_order": "ferromagnetic", "kind_of_order_is_decided_in_this_method": false, "net_moment_μB_per_formula_unit": 0.32, "magnetisation_T": 0.03, "site_moments_μB": {"La1": 0.04, "La2": 0.06}, "spin_polarisation_at_fermi_level_percent": 12, "with_spin_orbit": {"net_spin_moment_μB_per_formula_unit": 0.27}, "without_it_on_the_same_k_points": {"net_spin_moment_μB_per_formula_unit": 0.31}, "list_of_orders": [{"order": "parallel spins", "energy_meV_per_magnetic_atom": 0}, {"order": "no moments", "energy_meV_per_magnetic_atom": 3.6}]}, "ground_state": {"method": "r²SCAN", "program": "dft", "energy_above_hull_meV_per_atom": 52}, "notes_on_the_results": {"notes": ["By their coarse meshes of k-points, the list's energies can be several meV off.", "The magnetic order is undecided, since the lowest states are too close to rank with confidence. One of them has no moments, and the values are for another. DFT often gives a metal weak moments that the real one lacks, so this one's may not be real.", "No state is clearly lower than this one, of those found from seven collinear starts. The list's distances and energies, per La, are from rougher runs with fewer k-points, on the structure relaxed from parallel spins. With the two compared states relaxed and with the full k-points, the best other state lies 3.0 meV per La higher. One rougher run, whose opposed spins are slight within the atomic spheres, ended 0.7 meV per La above parallel spins, and isn't counted among the other states."]}}